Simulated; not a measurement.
{"formula": "CaNi(AsO4)(OH)", "space_group": "P2_12_12_1", "property": "altermagnetism and spin splitting", "method": {"name": "r²SCAN+U (U = 2.4 eV on Ni)", "program": "dft", "known_error": "Its classing of a given order agreed with a second analysis for all 137 antiferromagnets in our tests, and r²SCAN overstated the largest splitting by 40% in the one metal that we set against photoemission (Yang et al., arXiv:2405.12575)."}, "notes": ["The remaining notes are on the crystal's structure and ground state.", "In our tests on oxides of divalent Mn or Ni, the gap in r²SCAN with a U was mostly too narrow, by up to 1.8 eV.", "r²SCAN+U can choose the wrong magnetic order, or give one to a crystal that really has none."], "structure": {"cell": {"a": 5.914, "b": 7.431, "c": 8.917}, "sites": [["Ca", "4a", 0.0252, 0.1307, 0.1705], ["Ni", "4a", 0.2444, 0.2576, 0.504], ["H", "4a", 0.0134, 0.9894, 0.4794], ["As", "4a", 0.0168, 0.6174, 0.6823], ["O", "4a", 0.0029, 0.1025, 0.4246], ["O", "4a", 0.0102, 0.938, 0.937], ["O", "4a", 0.0891, 0.7861, 0.5645], ["O", "4a", 0.2322, 0.1461, 0.726], ["O", "4a", 0.2435, 0.6022, 0.7984]], "relaxed_in": "r²SCAN+U (U = 2.4 eV on Ni)", "starting_structure": "a calculated one from the Materials Project"}, "values": {"is_altermagnet": true, "largest_spin_moment_within_a_sphere_μB": 1.68, "wave_type": "d", "mean_splitting_in_the_top_1_eV_of_filled_states_eV": 0.004, "mean_splitting_in_the_bottom_1_eV_of_empty_states_eV": 0.012, "largest_splitting_in_those_filled_states_eV": 0.032, "is_clearly_below_other_sorts_of_order": true, "best_other_order_less_best_altermagnet_meV_per_magnetic_atom": 2.0}, "ground_state": {"method": "r²SCAN+U", "program": "dft", "energy_above_hull_meV_per_atom": 0, "magnetic_order": "antiferromagnetic"}, "notes_on_the_results": {"notes": ["In the calculated order, spins are parallel out to 2.96 Å, and opposed in all of the Ni–Ni pairs at 5.73 Å and in all at 5.88 Å. The real crystal's pattern can be another.", "It is an altermagnet, of d-wave type. No translation or inversion takes one spin's atoms to the other's, but a twofold screw rotation does. So the two spins' bands are split, with a sign that changes across two surfaces through Γ. Of the orders that were searched, the best that isn't an altermagnet lies 2 meV per Ni higher. That compares the best order of each sort on the structure and k-points of the search's rougher runs, and so leaves out what each gains by relaxing. An order that alternates from cell to cell is no altermagnet. For each of the 7 distinct ways to double the cell, the one that is most like this order was also run, with no atom moved from this order's own relaxed structure. The lowest of those, which alternates across the (001) planes, lies 2.4 meV per Ni higher. The energy that is given for the best other order counts the lowest of the doubled cells too.", "The splittings leave out spin–orbit coupling, and are between each band and the same band of the other spin at its k-point. A mean splitting is over a mesh of 251 k-points that is skewed to keep off the planes where symmetry allows no splitting. The largest splitting found in the top 1 eV of the filled states is 0.032 eV, between −1.03 and −1.00 eV from the valence top, at a point near k = (0.25, 0.17, 0.38). Bands are paired in order of energy, which understates a splitting where they cross. Here k is in the reciprocal axes of the conventional cell."]}, "run_times": {"this_property": ["r²SCAN+U single point with band energies (36 atoms, 120 k-points, bands at 125 k-points, spin-polarised): 2.7 min on 16 vCPUs (AMD EPYC).", "r²SCAN+U single point, 8 runs (spin-polarised): from 35 s to 94 s (both of those: 72 atoms, 32 k-points) on 16 vCPUs (AMD EPYC), summing to 8.5 min.", "Together these used 3.0 vCPU-hours."]}}